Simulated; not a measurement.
{"formula": "BeF2", "space_group": "P3_121", "property": "Seebeck coefficient against doping and temperature", "of": {"carriers": "holes"}, "method": {"name": "Boltzmann equation at a constant relaxation time, on HSE06's bands with spin–orbit coupling, as our own script fitted them to its levels and r²SCAN's", "program": "The DFT code and BoltzTraP2 26.3.1", "known_error": "In our only tests with gaps over 1 eV in r²SCAN, on three oxides and TiCoSb, whose gaps reach 2.2 eV, it fell short of all 14 measured coefficients, typically by a third."}, "notes": ["BoltzTraP2 interpolated the bands from 90 k-points that symmetry leaves distinct, and misses further points near the edges by about 2 meV.", "Each mass is that of one parabolic band with as many holes and the same conductivity or Seebeck coefficient.", "The values without an axis are for grains of all orientations side by side.", "While one sign of carrier conducts, the coefficient depends on how the relaxation time changes with energy, and not on its length. The second set of values has scattering in proportion to the density of states, which in doped crystals missed measurements by more, nearly always falling short, and sometimes had the wrong sign.", "Doping only moves the Fermi level in the static crystal's bands, which is crude at 10²¹ per cm³. Phonon drag and polarons are left out, and whether the crystal can be so doped or so heated isn't calculated.", "The remaining notes are on the crystal's structure and ground state.", "The gap of a halide in r²SCAN is typically 25 to 35% too narrow, by our tests."], "caution": "Some of these results are doubtful; see the notes after them.", "values": {"net_doping_per_cm3": [1e+18, 1e+19, 1e+20, 1e+21], "seebeck_coefficient_microvolt_per_K": {"300 K": [852, 654, 456, 257], "600 K": [900, 701, 503, 304], "900 K": [928, 730, 532, 333]}, "seebeck_coefficient_with_scattering_by_density_of_states_microvolt_per_K": {"300 K": [822, 624, 426, 236], "600 K": [903, 704, 506, 309], "900 K": [938, 740, 542, 344]}, "seebeck_coefficient_by_axis_microvolt_per_K": {"a": {"300 K": [867, 669, 470, 272], "600 K": [908, 710, 511, 312], "900 K": [933, 735, 537, 338]}, "c": {"300 K": [842, 644, 445, 246], "600 K": [892, 694, 496, 297], "900 K": [924, 726, 527, 329]}}, "conductivity_over_relaxation_time_1e18_per_ohm_m_s": {"300 K": [0.0025, 0.025, 0.25, 2.4], "600 K": [0.0018, 0.018, 0.17, 1.7], "900 K": [0.0014, 0.014, 0.14, 1.4]}, "conductivity_over_relaxation_time_by_axis_1e18_per_ohm_m_s": {"a": {"300 K": [0.0015, 0.015, 0.15, 1.5], "600 K": [0.0012, 0.012, 0.12, 1.2], "900 K": [0.00098, 0.0098, 0.098, 0.97]}, "c": {"300 K": [0.0045, 0.045, 0.45, 4.3], "600 K": [0.0029, 0.029, 0.29, 2.8], "900 K": [0.0023, 0.023, 0.22, 2.2]}}, "fermi_level_below_the_valence_band_top_eV": {"300 K": [-0.2, -0.14, -0.08, -0.02], "600 K": [-0.45, -0.33, -0.21, -0.09], "900 K": [-0.72, -0.54, -0.36, -0.18]}, "conductivity_mass_in_electron_masses": {"300 K": [11, 11, 11, 12], "600 K": [16, 16, 16, 16], "900 K": [20, 20, 20, 20]}, "seebeck_mass_in_electron_masses": {"300 K": [16, 16, 16, 16], "600 K": [12, 12, 12, 11], "900 K": [9.7, 9.7, 9.7, 9.5]}, "highest_power_factor_over_relaxation_time_1e10_W_per_m_K2_s": {"300 K": 16, "600 K": 16, "900 K": 15}, "doping_at_that_power_factor_per_cm3": {"300 K": 1e+21, "600 K": 1e+21, "900 K": 1e+21}, "seebeck_coefficient_at_that_power_factor_microvolt_per_K": {"300 K": 257, "600 K": 304, "900 K": 333}, "gap_of_these_bands_eV": 10.91}, "structure": {"cell": {"a": 4.68, "c": 5.139}, "sites": [["Be", "3a", 0.4631, 0, "1/3"], ["F", "6c", 0.1339, 0.7213, 0.4441]], "relaxed_in": "r²SCAN", "starting_structure": "a measured one from the Crystallography Open Database"}, "ground_state": {"method": "r²SCAN", "program": "dft", "energy_above_hull_meV_per_atom": 0, "magnetic_order": "none"}, "notes_on_the_results": {"notes": ["The holes are so heavy that they may hop rather than move in bands, which the calculation assumes.", "The bands are r²SCAN's, corrected by a fit to HSE06's own levels at 61 k-points. Near the edges the fit misses a point that is left out of it by about 1 meV, on average.", "The bands have a gap of 10.91 eV, against a gap of 9.43 eV in r²SCAN with spin–orbit coupling.", "Within 0.3 eV of their top, the valence bands have maxima at K (2 valleys), at a point near k = (0, 0, 0.33) (2 valleys, in one spin–orbit branch, 0.10 eV lower), at a point near k = (0, 0, 0.32) (2 valleys, in one spin–orbit branch, 0.12 eV lower), at a point near k = (0, 0.25, 0.04) (6 valleys, in one spin–orbit branch, 0.12 eV lower) and further off at other points. Here k is in the reciprocal axes of the conventional cell. Valleys with a barrier of under 15 meV between them count as one. Where the coupling parts the spins, a valley that is named for a point may lie beside it.", "The highest power factor is sought among the dopings of 10¹⁷ to 10²¹ per cm³ that give the coefficient the carriers' own sign, and leave the Fermi level within 0.5 eV of the gap. At 300, 600 and 900 K it is still rising at one of those limits."]}, "run_times": {"this_property": ["r²SCAN+SOC single point with band energies, 2 runs (9 atoms, 5×5×5 k-mesh, bands at 62 k-points): 7 to 9 s each on 16 vCPUs (AMD EPYC).", "r²SCAN+SOC single point with band energies, 3 runs (9 atoms, 5×5×5 k-mesh): from 8 s (bands at 3 k-points) to 10 s (bands at 13 k-points) on 4 vCPUs (AMD EPYC), summing to 27 s.", "Gaussian-process model of a hybrid's correction to the bands, 3 runs: 1 to 3 s each on 4 vCPUs, summing to 6 s.", "HSE06+SOC single point with band energies, 2 runs (9 atoms, 4×4×4 k-mesh, light settings): 63 s (bands at 20 k-points) and 69 s (bands at 28 k-points) on 16 vCPUs (AMD EPYC).", "BoltzTraP2, band interpolation and Boltzmann transport (9 atoms, 20 bands, 90 irreducible k-points): 11 s on 4 vCPUs (AMD EPYC).", "BoltzTraP2, band interpolation and search for valleys (9 atoms, 20 bands, 90 irreducible k-points): 4 s on 4 vCPUs (AMD EPYC).", "Together these used 43 vCPU-minutes."]}}